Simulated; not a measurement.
{"series": "Guests put into the same voids of amorphous Ta₃₉Al₁₄N₄₇, in which only the guest changes", "guest": "Al", "host": "amorphous Ta₃₉Al₁₄N₄₇", "what": "One extra Al atom, put in turn into each cell's roomiest void and the roomiest that lies 4.5 Å or more from that, and the lowest way that was found out of the place in which it comes to rest. That can be the site of a host atom, which it has pushed away. These are single hops, often uphill or with neighbours moving too, and not a path across the film.", "method": "Plane-wave PAW DFT in our DFT code, in neutral cells at the host's own lattice, with a Gaussian smearing of 0.1 eV and no vibrational terms. r²SCAN relaxed the atoms to about 0.025 eV/Å, and ran climbing-image elastic bands to 0.06, at the one k-point (¼, ¼, ¼) and without the program's default test that a top has only one unstable direction. Its energies are single points with a search for lower electronic states, on a shifted 2×2×2 mesh, with a smooth cutoff centred on 510 eV, and are extrapolated to no smearing. PBEsol and RPBE have the same structures, scaled to the host's volume in that functional, with no relaxation or search of their own, so a very low barrier can come out negative. They start from r²SCAN's state, or for a foreign guest from V to Ni afresh, with a moment on it.", "search": "The learned potential PET-MAD-S 1.6 let the guest fall, up to six times, to any lower state that it found within 2 Å or behind a barrier under 0.3 eV. It then pulled it in up to 16 directions until it rested in a well 2 Å or more away, and relaxed up to six of those paths. r²SCAN ran up to four of the lowest. From r²SCAN's start, another learned potential then made bands to up to 32 points around the guest, and r²SCAN ran up to three of the lowest. Where r²SCAN met a lower start, both searches proposed again from there, for up to six rounds in all. r²SCAN's lowest band from the last start that moves the guest 1.8 Å or more is given, with any that ends in a well preferred.", "definitions": "The solution energy is the cell's with the guest, less the host's and that of an atom of the guest's element. Where the host relaxed to a lower state once the guest was taken out, that state is the reference (host_settled_by_eV). The barrier is the path's top over its start, and the top over the element is the sum of those two. Any settling of the glass along the path counts in its top and end. An element's reference is its crystal, relaxed in each functional: face-centred cubic Al. A rate is (kT/h) exp(−barrier/kT), with that prefactor assumed, for a guest that is already at the start. It ignores the hop back, and so is no rate of diffusion. Neighbours lie within 0.45 Å of the sum of the two covalent radii. Charges and volumes are Bader's, and are null where the program warned of unstable basins at or beside the guest, and for Be, whose charges proved erratic. Moments are Hirshfeld's, and in a host that is otherwise no magnet a small one on the cell alone may be an artefact. atoms_near lists those within 3.6 Å of the guest, by their x, y and z from it in Å. band is at the one k-point, and gives each image's distance of the guest from its start in Å, and its energy in eV. Of the other bands, an unfinished one was usually stopped as too high, so its top is no saddle, and one to no well ends under 0.05 eV below its top. band's_warnings are the program's own codes. estimated_change_at_a_relaxed_volume_eV comes from the pressures and the bulk modulus, and isn't included in any value.", "lab_check": "This missed its check. It rests on three loose measurements of Cu's activation energy, with a mark of 25% on average. The last probably includes the energy of solution, and our mean top over the element is 58% under it. We found no value that we could use for amorphous Ta–N, Ta–Si–N, Ti–Si–N, W–N or a carbide. In 32 scored cases in metallic glasses the same barrier was on average 53% off, and too low in all. So these single hops' barriers and rates shouldn't be taken for those of long-range diffusion. No solution energy was checked.", "known_errors": "Sites differ, so in nitrides and carbides a case's mean solution energy has a standard error of about 0.24 eV (34% of its typical size), and its mean barrier one of 0.23 eV (18%). In other hosts those are 0.16 eV (26%) and 0.18 eV (16%). A missed path leaves a barrier too high, and a missed site leaves a solution energy too high and usually its barrier too low. A settling of the glass that no run exposed counts as binding, and leaves a solution energy too low. The later rounds of the search lowered the first round's top by over 0.1 eV in 161 of 791 voids. In 5% of hops the motion across the top is chiefly the host's, so the barrier of the guest's own step may differ. In 15 cases, a search twice as hard from another seed moved 90 solution energies by a mean of 0.24 eV (31% of their mean size): 22 down and 14 up by over 0.1 eV, and at worst by 2.0. It moved 88 barriers by a mean of 0.29 eV (22% of their mean size): 22 down and 24 up by over 0.1 eV, and at worst by 2.5. It moved those 15 cases' mean barriers by a mean of 0.16 eV (12% of their mean size). Going from the one k-point to the mesh moved 1309 barriers of voids and vacancies by a mean of 0.05 eV (5% of their mean size), and a 3×3×3 mesh then moved 16 voids' barriers by a mean of 0.02 eV (1% of their mean size). VASP's r²SCAN, on the same structures, differed from 23 barriers by a mean of 0.005 eV (0.5% of their mean size). The test of a top's order left 13 voids' barriers unchanged, 12 of them in metallic glasses. Three more, in trial cells of nitrides, gave no comparison, as the repeat found a lower start. No larger cell was tried.", "the_host": {"cells": "3 periodic cells with no surface, chosen from four or five for a low energy and no strong Bragg peak, though so small a cell can be partly ordered or demixed. Learned potentials quenched them from the melt (NEP89, under 1 GPa, at about 500 and 600 K/ps; PET-MAD-S 1.6 at about 200 K/ps), with springs to keep hot anions from pairing. The learned PET-MAD-S 1.6 annealed each briefly and kept whichever of 430 or more local disturbances, swaps of unlike atoms among them, lowered it, and r²SCAN relaxed it to about zero stress. Such a glass can still settle further, and a deposited film can be more porous, less pure or crystalline.", "atoms_in_a_cell": {"Al": 16, "N": 52, "Ta": 44}, "in_r²SCAN_without_spin": {"density_g_cm3": 11.05, "one_cell's_rough_bulk_modulus_GPa": 220, "states_at_the_Fermi_level_per_eV_and_atom": 0.23}}, "over_the_voids": {"solution_energy_eV": {"count": 6, "mean": {"r²SCAN": 0.86, "PBEsol": 0.62, "RPBE": 0.92}, "r²SCAN's_range": [1.63], "r²SCAN's_standard_error": 0.24, "methods'_agreement_beyond_0.05_eV": {"on_each_member's_sign": {"agree": 5, "disagree": 1}, "on_each_pair's_order": {"agree": 14, "disagree": 1}}}, "barrier_eV": {"count": 6, "mean": {"r²SCAN": 1.31, "PBEsol": 1.23, "RPBE": 1.17}, "r²SCAN's_range": [0.54, 1.98], "r²SCAN's_standard_error": 0.19, "methods'_agreement_beyond_0.05_eV": {"on_each_member's_sign": {"agree": 6, "disagree": 0}, "on_each_pair's_order": {"agree": 12, "disagree": 1, "too_close_to_tell": 2}}}, "top_over_the_element_eV": {"count": 6, "mean": {"r²SCAN": 2.16, "PBEsol": 1.85, "RPBE": 2.09}, "r²SCAN's_range": [2.94], "r²SCAN's_standard_error": 0.33, "methods'_agreement_beyond_0.05_eV": {"on_each_member's_sign": {"agree": 6, "disagree": 0}, "on_each_pair's_order": {"agree": 14, "disagree": 0, "too_close_to_tell": 1}}}}, "voids": [{"cell": 1, "solution_energy_eV": {"r²SCAN": 1.63, "PBEsol": 1.47, "RPBE": 1.59}, "barrier_eV": {"r²SCAN": 1.31, "PBEsol": 1.27, "RPBE": 1.26}, "top_over_the_element_eV": {"r²SCAN": 2.94, "PBEsol": 2.74, "RPBE": 2.85}, "end_over_start_eV": {"r²SCAN": 0.23, "PBEsol": 0.25, "RPBE": 0.15}, "log10_of_the_hop's_rate_per_s": {"100 °C": {"r²SCAN": -4.8, "PBEsol": -4.3, "RPBE": -4.1, "spread": 0.7}, "400 °C": {"r²SCAN": 3.3, "PBEsol": 3.6, "RPBE": 3.7, "spread": 0.4}}, "in_r²SCAN": {"start's_distance_from_the_void_Å": 0.4, "at_the_start": {"neighbours": {"Al": {"count": 3, "shortest_Å": 2.7, "mean_Å": 2.72}, "N": {"count": 4, "shortest_Å": 1.86, "mean_Å": 1.88}, "Ta": {"count": 5, "shortest_Å": 2.84, "mean_Å": 3.01}}, "charge_e": null, "moment_μB": 0.0, "atoms_near": "N -1.04 0.09 -1.54; N -1.17 0.75 1.25; N 0.64 -1.77 0.11; N 1.64 0.50 -0.81; Al 2.20 -1.35 -0.79; Al -2.38 1.15 -0.70; Al 2.35 1.21 0.72; Ta 0.59 1.03 -2.58; Ta -0.53 -2.14 -1.80; N 1.20 1.51 2.23; Ta -0.08 -0.04 3.04; N 0.35 3.09 -0.26; Ta -0.30 2.75 1.53; Ta -0.78 -2.89 1.05; N -2.12 -2.49 -0.43; Ta 2.02 -1.94 1.95; N 3.14 -0.25 1.52; N 0.06 -2.10 2.83; Ta -3.08 0.12 1.79; N 0.75 -0.86 -3.38"}, "host_atoms_displaced_over_1_Å_at_the_start": {"N": 1}, "rise_in_the_cell's_pressure_on_insertion_GPa": 2.03, "estimated_change_at_a_relaxed_volume_eV": {"solution_energy": -0.07, "barrier": 0.0}, "at_the_top": {"neighbours": {"Al": {"count": 1, "shortest_Å": 2.86, "mean_Å": 2.86}, "N": {"count": 3, "shortest_Å": 1.85, "mean_Å": 1.9}, "Ta": {"count": 6, "shortest_Å": 2.7, "mean_Å": 2.96}}, "charge_e": 2.14, "volume_Å³": 5.6, "moment_μB": 0.0, "atoms_near": "N -1.39 1.22 0.10; N 0.90 -1.46 -0.73; N 1.14 1.23 1.05; N -0.73 0.23 -2.43; Ta 0.39 -0.32 2.66; Ta -0.09 2.75 0.55; Al 2.57 1.22 -0.21; Ta -0.47 -2.82 0.16; Ta -2.73 0.14 1.06; Al -2.03 1.36 -1.63; N 0.38 -2.26 1.92; N 2.40 0.70 -1.97; Ta 2.30 -1.95 1.04; Al 2.49 -1.20 -1.69; Ta -0.14 -1.85 -2.66; N 0.60 3.03 -1.27; N -1.79 -2.51 -1.37; N 3.40 -0.20 0.62; Ta 0.82 1.17 -3.24"}, "moving_most_across_the_top": "the guest", "at_the_end": {"neighbours": {"N": {"count": 3, "shortest_Å": 1.92, "mean_Å": 2.02}, "Ta": {"count": 7, "shortest_Å": 2.63, "mean_Å": 2.98}}, "charge_e": 1.6, "volume_Å³": 9.0, "moment_μB": 0.0}, "jump_Å": 3.12, "neighbours_left_behind": 9, "other_atoms_that_moved_over_1_Å": ["Ta 2.1", "N 1.2"], "band": [[0.0, 0.0], [0.1, 0.43], [0.2, 0.51], [0.2, 0.9], [0.5, 1.05], [0.9, 1.19], [1.4, 0.66], [1.8, 0.19], [2.4, 0.46], [3.0, 0.5], [3.1, 0.29]], "band's_warnings": ["neb_end_point"], "other_bands'_tops_eV": ["1.33", "1.48", "2.90 (unfinished)", "2.90 (unfinished)", "3.53 (unfinished)"], "proposed_paths_that_gave_no_band": 1, "moved_with_spin": false, "rise_in_the_cell's_pressure_from_start_to_top_GPa": -0.01}}, {"cell": 1, "solution_energy_eV": {"r²SCAN": 0.94, "PBEsol": 0.95, "RPBE": 1.0}, "barrier_eV": {"r²SCAN": 1.26, "PBEsol": 1.05, "RPBE": 1.09}, "top_over_the_element_eV": {"r²SCAN": 2.19, "PBEsol": 2.0, "RPBE": 2.09}, "end_over_start_eV": {"r²SCAN": 0.46, "PBEsol": 0.32, "RPBE": 0.47}, "log10_of_the_hop's_rate_per_s": {"100 °C": {"r²SCAN": -4.1, "PBEsol": -1.2, "RPBE": -1.9, "spread": 2.9}, "400 °C": {"r²SCAN": 3.7, "PBEsol": 5.3, "RPBE": 5.0, "spread": 1.6}}, "in_r²SCAN": {"start's_distance_from_the_void_Å": 0.4, "at_the_start": {"neighbours": {"Al": {"count": 2, "shortest_Å": 2.56, "mean_Å": 2.66}, "N": {"count": 4, "shortest_Å": 1.84, "mean_Å": 1.88}, "Ta": {"count": 3, "shortest_Å": 2.62, "mean_Å": 2.8}}, "charge_e": 2.49, "volume_Å³": 3.6, "moment_μB": 0.0, "atoms_near": "N 0.51 1.39 -1.09; N -0.89 -1.58 -0.34; N -0.50 0.51 1.74; N 1.77 -0.83 0.26; Al 0.92 -2.33 -0.49; Ta 2.14 1.51 0.19; Al -2.09 -0.76 -1.65; Ta 1.34 -0.47 2.49; Ta -1.57 -1.31 2.05; Al -1.06 2.31 -1.48; N -2.47 1.08 -1.31; Ta -0.46 2.72 1.94; N 0.33 -2.45 2.32; N -3.24 -0.26 1.32; Al -3.24 1.32 0.39; Al 1.89 1.56 -2.59; N 2.84 0.87 1.98"}, "host_atoms_displaced_over_1_Å_at_the_start": {"Al": 1}, "rise_in_the_cell's_pressure_on_insertion_GPa": 2.32, "estimated_change_at_a_relaxed_volume_eV": {"solution_energy": -0.09, "barrier": 0.02}, "at_the_top": {"neighbours": {"Al": {"count": 2, "shortest_Å": 2.39, "mean_Å": 2.52}, "N": {"count": 3, "shortest_Å": 1.78, "mean_Å": 1.83}, "Ta": {"count": 1, "shortest_Å": 2.73, "mean_Å": 2.73}}, "charge_e": 2.46, "volume_Å³": 4.2, "moment_μB": 0.0}, "moving_most_across_the_top": "the guest", "at_the_end": {"neighbours": {"Al": {"count": 4, "shortest_Å": 2.49, "mean_Å": 2.6}, "N": {"count": 6, "shortest_Å": 1.94, "mean_Å": 2.08}, "Ta": {"count": 1, "shortest_Å": 3.0, "mean_Å": 3.0}}, "charge_e": 2.52, "volume_Å³": 3.5, "moment_μB": 0.0}, "jump_Å": 1.85, "neighbours_left_behind": 3, "other_atoms_that_moved_over_1_Å": [], "band": [[0.0, 0.0], [0.9, 1.27], [1.6, 0.65], [1.7, 0.59], [1.8, 0.65], [1.8, 0.62], [1.9, 0.48]], "other_bands'_tops_eV": ["1.44 (unfinished)", "2.47 (unfinished)", "2.51 (unfinished)", "2.99 (unfinished)", "3.32 (unfinished)", "1.52 (unfinished)"], "moved_with_spin": false, "rise_in_the_cell's_pressure_from_start_to_top_GPa": -0.26}}, {"cell": 2, "solution_energy_eV": {"PBEsol": -0.26, "RPBE": 0.13}, "barrier_eV": {"r²SCAN": 0.54, "PBEsol": 0.43, "RPBE": 0.46}, "top_over_the_element_eV": {"PBEsol": 0.17, "RPBE": 0.59}, "end_over_start_eV": {"r²SCAN": 0.25, "PBEsol": 0.22, "RPBE": 0.23}, "log10_of_the_hop's_rate_per_s": {"100 °C": {"r²SCAN": 5.7, "PBEsol": 7.0, "RPBE": 6.7, "spread": 1.3}, "400 °C": {"r²SCAN": 9.1, "PBEsol": 9.9, "RPBE": 9.7, "spread": 0.8}}, "host_settled_by_eV": {"r²SCAN": 0.13}, "in_r²SCAN": {"start's_distance_from_the_void_Å": 2.0, "at_the_start": {"neighbours": {"Al": {"count": 1, "shortest_Å": 2.48, "mean_Å": 2.48}, "N": {"count": 1, "shortest_Å": 1.9, "mean_Å": 1.9}, "Ta": {"count": 6, "shortest_Å": 2.68, "mean_Å": 2.83}}, "charge_e": null, "moment_μB": 0.0, "atoms_near": "N -0.22 -1.76 0.67; Al 0.36 -0.50 -2.40; Ta 1.56 -1.04 1.92; Ta -2.28 0.20 -1.45; Ta 0.50 2.29 -1.50; Ta 2.67 -0.04 -1.06; N -2.79 0.56 0.57; Ta 2.09 1.83 0.95; Ta -1.13 -2.53 -1.09; N 2.48 -1.84 0.17; N 1.47 0.95 2.77; N -1.62 2.20 -1.94; Ta -3.01 -1.43 1.16; N 0.09 -1.68 3.14"}, "host_atoms_displaced_over_1_Å_at_the_start": {"N": 5, "Ta": 1}, "rise_in_the_cell's_pressure_on_insertion_GPa": 0.94, "estimated_change_at_a_relaxed_volume_eV": {"solution_energy": 0.0, "barrier": 0.01}, "at_the_top": {"neighbours": {"Al": {"count": 2, "shortest_Å": 2.68, "mean_Å": 2.76}, "N": {"count": 3, "shortest_Å": 1.93, "mean_Å": 2.12}, "Ta": {"count": 5, "shortest_Å": 2.69, "mean_Å": 2.9}}, "charge_e": 1.45, "volume_Å³": 9.8, "moment_μB": 0.0, "atoms_near": "N 1.07 1.60 -0.17; N -1.92 -0.86 -0.27; N -1.60 1.63 0.40; Al -0.09 2.45 1.09; Ta -2.01 -0.31 1.75; Ta 1.64 -2.22 0.13; N -0.61 0.76 -2.66; Al -1.89 1.54 -1.47; Ta 1.53 0.93 -2.30; Ta -1.31 -1.34 -2.25; N -0.13 -2.99 -0.27; N 2.58 -0.37 1.76; Ta 3.15 0.68 0.03; N -0.46 -0.92 3.21; Ta -2.06 -2.90 0.44"}, "moving_most_across_the_top": "N, 3.0 Å from the guest", "at_the_end": {"neighbours": {"Al": {"count": 2, "shortest_Å": 2.64, "mean_Å": 2.72}, "N": {"count": 3, "shortest_Å": 1.92, "mean_Å": 2.1}, "Ta": {"count": 5, "shortest_Å": 2.71, "mean_Å": 2.92}}, "charge_e": 1.42, "volume_Å³": 10.0, "moment_μB": 0.0}, "jump_Å": 1.98, "neighbours_left_behind": 4, "other_atoms_that_moved_over_1_Å": ["Ta 1.5", "N 1.2"], "band": [[0.0, 0.0], [0.4, 0.06], [0.5, 0.15], [0.5, 0.37], [0.8, 0.52], [1.3, 0.33], [1.7, 0.27], [1.9, 0.57], [2.0, 0.33]], "other_bands'_tops_eV": ["3.41", "3.95", "5.10 (unfinished)"], "moved_with_spin": false, "rise_in_the_cell's_pressure_from_start_to_top_GPa": -0.42}}, {"cell": 2, "solution_energy_eV": {"r²SCAN": 0.38, "PBEsol": 0.36, "RPBE": 0.58}, "barrier_eV": {"r²SCAN": 1.98, "PBEsol": 1.62, "RPBE": 1.77}, "top_over_the_element_eV": {"r²SCAN": 2.36, "PBEsol": 1.98, "RPBE": 2.36}, "end_over_start_eV": {"r²SCAN": 1.62, "PBEsol": 1.4, "RPBE": 1.47}, "log10_of_the_hop's_rate_per_s": {"100 °C": {"r²SCAN": -13.9, "PBEsol": -9.0, "RPBE": -11.1, "spread": 4.9}, "400 °C": {"r²SCAN": -1.7, "PBEsol": 1.0, "RPBE": -0.1, "spread": 2.7}}, "in_r²SCAN": {"start's_distance_from_the_void_Å": 2.7, "at_the_start": {"neighbours": {"Al": {"count": 1, "shortest_Å": 2.7, "mean_Å": 2.7}, "N": {"count": 5, "shortest_Å": 1.81, "mean_Å": 1.95}, "Ta": {"count": 6, "shortest_Å": 2.71, "mean_Å": 2.93}}, "charge_e": 2.51, "volume_Å³": 3.3, "moment_μB": 0.0, "atoms_near": "N 1.63 -0.49 0.62; N 0.34 1.83 -0.52; N -1.62 -1.03 0.26; N 0.20 -0.65 -1.84; N -0.70 0.61 1.87; Al -1.64 -1.34 -1.67; Ta -2.52 0.90 0.43; Ta 0.54 -1.07 2.55; Ta 2.41 1.44 -0.22; Ta 2.38 -1.00 -1.51; Ta 0.26 1.56 -2.67; Ta 0.02 2.76 1.45; N -2.92 0.12 -1.71; Ta -2.28 -0.78 2.43; Ta -1.52 -3.03 0.80; N 2.39 1.24 -2.27"}, "host_atoms_displaced_over_1_Å_at_the_start": {}, "rise_in_the_cell's_pressure_on_insertion_GPa": 0.64, "estimated_change_at_a_relaxed_volume_eV": {"solution_energy": 0.0, "barrier": 0.0}, "at_the_top": {"neighbours": {"Al": {"count": 1, "shortest_Å": 2.74, "mean_Å": 2.74}, "N": {"count": 3, "shortest_Å": 1.92, "mean_Å": 2.03}, "Ta": {"count": 4, "shortest_Å": 2.55, "mean_Å": 2.81}}, "charge_e": 1.84, "volume_Å³": 7.7, "moment_μB": 0.0, "atoms_near": "N 0.73 1.72 0.43; N -0.61 -0.80 1.64; N 2.22 -0.35 -0.06; N -2.16 1.16 0.46; Ta 1.54 1.19 -1.64; Ta -0.42 1.45 2.24; N -0.73 1.59 -2.09; N -0.10 -2.71 -0.32; Al 1.67 -2.16 0.11; Ta -2.57 -0.90 0.80; Al -2.37 0.95 -1.47; N -2.57 -0.88 -1.26; Al -1.25 -2.16 -1.85; Ta 2.65 1.19 1.23; N 1.51 0.69 2.86; Ta -1.15 -3.00 1.57"}, "moving_most_across_the_top": "the guest", "at_the_end": {"neighbours": {"Al": {"count": 1, "shortest_Å": 2.51, "mean_Å": 2.51}, "N": {"count": 4, "shortest_Å": 1.93, "mean_Å": 2.03}, "Ta": {"count": 5, "shortest_Å": 2.62, "mean_Å": 3.02}}, "charge_e": 2.14, "volume_Å³": 6.2, "moment_μB": 0.0}, "jump_Å": 2.98, "neighbours_left_behind": 9, "other_atoms_that_moved_over_1_Å": [], "band": [[0.0, 0.0], [0.0, 0.26], [0.2, 0.51], [0.8, 1.3], [1.4, 1.11], [1.6, 1.2], [1.9, 1.5], [2.4, 1.94], [2.8, 1.8], [2.9, 1.7], [3.0, 1.64]], "other_bands'_tops_eV": ["1.94", "2.75", "2.23 (unfinished)", "2.28 (unfinished)", "2.31 (unfinished)"], "moved_with_spin": false, "rise_in_the_cell's_pressure_from_start_to_top_GPa": 0.2}}, {"cell": 3, "solution_energy_eV": {"r²SCAN": 0.63, "PBEsol": 0.47, "RPBE": 0.88}, "barrier_eV": {"r²SCAN": 1.34, "PBEsol": 1.23, "RPBE": 1.08}, "top_over_the_element_eV": {"r²SCAN": 1.97, "PBEsol": 1.69, "RPBE": 1.96}, "end_over_start_eV": {"r²SCAN": 0.94, "PBEsol": 0.81, "RPBE": 0.73}, "log10_of_the_hop's_rate_per_s": {"100 °C": {"r²SCAN": -5.2, "PBEsol": -3.7, "RPBE": -1.7, "spread": 3.5}, "400 °C": {"r²SCAN": 3.1, "PBEsol": 4.0, "RPBE": 5.1, "spread": 2.0}}, "in_r²SCAN": {"start's_distance_from_the_void_Å": 0.8, "at_the_start": {"neighbours": {"N": {"count": 4, "shortest_Å": 1.85, "mean_Å": 1.96}, "Ta": {"count": 8, "shortest_Å": 2.63, "mean_Å": 3.07}}, "charge_e": 2.35, "volume_Å³": 4.6, "moment_μB": 0.0}, "host_atoms_displaced_over_1_Å_at_the_start": {"N": 1}, "rise_in_the_cell's_pressure_on_insertion_GPa": 0.49, "estimated_change_at_a_relaxed_volume_eV": {"solution_energy": 0.0, "barrier": -0.02}, "at_the_top": {"neighbours": {"N": {"count": 3, "shortest_Å": 1.87, "mean_Å": 1.89}, "Ta": {"count": 4, "shortest_Å": 2.67, "mean_Å": 2.93}}, "charge_e": 2.45, "volume_Å³": 4.3, "moment_μB": 0.0, "atoms_near": "N -0.36 1.73 -0.64; N 1.08 -1.21 0.95; N -1.36 -0.66 -1.19; N 1.74 0.52 -1.72; N -1.66 -0.76 1.77; Ta -0.09 0.60 -2.61; N 2.29 1.25 1.02; Ta 0.13 -0.96 2.75; Ta -2.98 -0.29 0.24; N -0.76 2.11 2.07; Ta 1.54 2.56 -0.96; N 0.56 -2.08 -2.40; Al 1.24 -3.04 0.42; Al -0.94 3.13 0.48; Al -1.84 -2.60 1.20; N -0.57 -3.46 0.14; Ta -1.17 -2.86 -1.68; Ta 1.11 1.95 2.77"}, "moving_most_across_the_top": "the guest", "at_the_end": {"neighbours": {"Al": {"count": 1, "shortest_Å": 2.84, "mean_Å": 2.84}, "N": {"count": 5, "shortest_Å": 1.88, "mean_Å": 2.02}, "Ta": {"count": 5, "shortest_Å": 2.78, "mean_Å": 3.02}}, "charge_e": 2.48, "volume_Å³": 3.8, "moment_μB": 0.0}, "jump_Å": 2.29, "neighbours_left_behind": 6, "other_atoms_that_moved_over_1_Å": ["Ta 1.8", "N 1.4", "N 1.3", "Al 1.1"], "band": [[0.0, 0.0], [0.1, 0.37], [0.8, 0.55], [0.9, 0.68], [1.0, 0.72], [1.1, 0.94], [1.3, 1.17], [1.7, 1.28], [2.1, 1.14], [2.3, 1.0], [2.3, 0.92]], "other_bands'_tops_eV": ["3.88", "1.60 (to no well)", "2.38 (unfinished)"], "moved_with_spin": false, "rise_in_the_cell's_pressure_from_start_to_top_GPa": 0.54}}, {"cell": 3, "solution_energy_eV": {"r²SCAN": 1.4, "PBEsol": 0.72, "RPBE": 1.34}, "barrier_eV": {"PBEsol": 1.77, "RPBE": 1.36}, "top_over_the_element_eV": {"PBEsol": 2.49, "RPBE": 2.7}, "end_over_start_eV": {"PBEsol": 1.39}, "log10_of_the_hop's_rate_per_s": {"100 °C": {"r²SCAN": -6.1, "PBEsol": -11.0, "RPBE": -5.5, "spread": 5.5}, "400 °C": {"r²SCAN": 2.6, "PBEsol": -0.1, "RPBE": 3.0, "spread": 3.1}}, "in_r²SCAN": {"start's_distance_from_the_void_Å": 0.2, "at_the_start": {"neighbours": {"Al": {"count": 2, "shortest_Å": 2.72, "mean_Å": 2.78}, "N": {"count": 3, "shortest_Å": 1.99, "mean_Å": 2.08}, "Ta": {"count": 6, "shortest_Å": 2.8, "mean_Å": 2.94}}, "charge_e": null, "moment_μB": 0.0, "atoms_near": "N 0.02 0.42 -1.95; N 1.84 -0.74 -0.16; N -1.28 1.86 -0.03; Al -1.84 1.04 -1.72; Ta 2.36 0.93 1.17; Al -1.62 -2.16 -0.88; Ta 2.20 0.39 -1.83; Ta 1.60 -1.93 1.53; Ta -1.37 -0.97 2.41; Ta 0.36 2.66 -1.40; Ta -0.13 2.55 1.69; N -2.78 -0.53 -1.45; N -0.33 -2.66 1.72; N -1.36 1.31 2.78; Al -2.69 1.52 1.36; Ta 0.04 -1.63 -3.01; N -3.09 -0.24 1.54"}, "host_atoms_displaced_over_1_Å_at_the_start": {"N": 1}, "rise_in_the_cell's_pressure_on_insertion_GPa": 0.71, "estimated_change_at_a_relaxed_volume_eV": {"solution_energy": -0.01, "barrier": -0.06}, "at_the_top": {"neighbours": {"Al": {"count": 1, "shortest_Å": 2.86, "mean_Å": 2.86}, "N": {"count": 3, "shortest_Å": 1.83, "mean_Å": 1.85}, "Ta": {"count": 3, "shortest_Å": 2.92, "mean_Å": 3.08}}, "charge_e": 2.34, "volume_Å³": 5.7, "moment_μB": 0.0, "atoms_near": "N 0.13 1.53 1.00; N -1.18 -1.11 -0.88; N 1.55 0.15 -1.04; N -1.54 1.63 -1.26; N -1.63 -0.59 2.24; Al -0.36 -2.84 -0.14; Ta 1.77 2.28 -0.45; Al -1.44 0.15 -2.55; Ta 1.59 -1.86 -1.73; Al -1.40 1.21 2.40; Ta -2.68 -1.74 0.92; Ta -0.98 3.22 0.41"}, "moving_most_across_the_top": "the guest", "at_the_end": {"neighbours": {"Al": {"count": 1, "shortest_Å": 2.83, "mean_Å": 2.83}, "N": {"count": 4, "shortest_Å": 1.84, "mean_Å": 1.87}, "Ta": {"count": 3, "shortest_Å": 2.83, "mean_Å": 3.03}}, "charge_e": 2.5, "volume_Å³": 3.8, "moment_μB": 0.0}, "jump_Å": 2.13, "neighbours_left_behind": 7, "other_atoms_that_moved_over_1_Å": ["Al 2.3"], "band": [[0.0, 0.0], [0.2, 0.08], [0.5, 0.96], [1.0, 1.2], [1.1, 0.98], [1.6, 1.39], [2.1, 0.79]], "other_bands'_tops_eV": ["2.11", "2.11", "1.54 (unfinished)", "1.54 (unfinished)", "1.88 (unfinished)", "2.12 (unfinished)"], "moved_with_spin": false, "rise_in_the_cell's_pressure_from_start_to_top_GPa": 1.25}}], "run_times": ["a search for paths on the learned potential PET-MAD-S 1.6 (113 atoms): 4,141 s on 16 vCPUs (AMD EPYC).", "r²SCAN relaxations and elastic bands in our DFT code, for a guest in a void, 19 runs (113 atoms): 33 to 136 s each on one H200.", "searches for saddles and their ends with a learned potential, and not DFT, 8 runs (113 atoms): 77 to 176 s each on one shared H100.", "a search for paths on the learned potential PET-MAD-S 1.6, 5 runs (113 atoms): 1,767 to 4,134 s each on 4 vCPUs (AMD EPYC).", "searches for lower electronic states, and single points in r²SCAN, PBEsol and RPBE, in our DFT code, 10 runs (112 to 113 atoms): 37 to 111 s each on one H200.", "r²SCAN relaxation of an element's crystal in our DFT code (1 atoms): 6 s on 8 vCPUs (AMD EPYC).", "PBEsol relaxation of an element's crystal in our DFT code (1 atoms): 5 s on 8 vCPUs (AMD EPYC).", "RPBE relaxation of an element's crystal in our DFT code (1 atoms): 6 s on 8 vCPUs (AMD EPYC)."]}